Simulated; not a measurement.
{"material": "amorphous SiO₂/largely crystalline HfO₂ with an oxide layer of 75% La and 25% Sn", "family": "dipole layers between amorphous silica and largely crystalline hafnia", "design": {"dopant": "Sn", "codopant": "La", "share": 75}, "added_cations_1e14_per_cm2": {"La": 5.44, "Sn": 1.81}, "method": "Learned potentials made this structure. NEP89 quenched the two films, and PET-MAD relaxed them, and then, with every mass set to 25 u, melted the middle of the stack at 5000 K, held it at 3200 K for 4.5 ps, cooled it to 1400 K in 9 ps and then to 100 K, and relaxed it. r²SCAN at 500 eV (PAW, Γ point, dipole correction) then relaxed it for up to 12 steps, towards 0.12 eV/Å. Atoms tagged 0 stayed where the potentials put them, and those tagged 2 moved as one body. The undoped stacks' and crystalline oxides' values were calculated beforehand in the DFT code, with the same PAW files. A threshold shift is the vacuum step of a blank, which is the same stack with a layer of HfO₂, less this stack's.", "check_against_measurements": "This method missed its check: for six elements, differences between mean shifts were 0.32 V off, where 0.25 was allowed and predicting no change gives 0.44. That supports a large change's direction, and not its size. The other quantities are unchecked. No measured shift was compared for Sn.", "limits": "There is no silicon channel, gate metal or fixed charge, and the layer was put at the interface by hand. The potentials have no explicit long-range electrostatics. PET-MAD's energies favour large dipoles more than r²SCAN's do, so it probably exaggerates differences between layers. The slab's free faces can set its gap. The melt's height is fixed by an assumed volume for each oxide, which the added thickness mostly repeats.", "note": "This is one small glass. Its step scatters from glass to glass by 0.6 to 1.2 V, depending on the layer, so only the mean of many is a prediction. A state's shares are as the DFT code divides it among the atoms, and another division would give other shares.", "zero_of_the_shifts": "The blank only adds HfO₂ to HfO₂, which should shift nothing, yet its vacuum step lies 0.26 ± 0.05 V from that of the stack with no layer, for an unknown cause. So the zero of these shifts is unsure by about that much, and those from the blank were mostly more negative than the measured ones.", "threshold_shift_of_all_cells_V": {"mean": -0.511, "standard_error": 0.065, "cells": 123, "mean_from_the_stack_with_no_layer": -0.237}, "r2SCAN": {"vacuum_step_hafnia_less_silica_eV": -0.344, "slab_gap_eV": 3.713, "highest_filled_state_shares": {"O": 0.95, "Si": 0.0, "Hf": 0.04, "La": 0.01, "Sn": 0.0}, "lowest_empty_state_shares": {"O": 0.57, "Si": 0.07, "Hf": 0.06, "La": 0.17, "Sn": 0.14}, "threshold_shift_V": -0.54, "largest_force_left_eV_per_angstrom": 0.484, "dopants": {"La": {"effective_coordination_number": 5.37, "oxygen_bond_angstrom": 2.439, "share_of_its_oxygens_on_Si": 0.15, "share_of_its_oxygens_on_Hf": 0.85}, "Sn": {"effective_coordination_number": 4.89, "oxygen_bond_angstrom": 2.009, "share_of_its_oxygens_on_Si": 0.3, "share_of_its_oxygens_on_Hf": 0.5}}, "Si_O_Si_bridges": 44, "oxygens_on_one_Si": 8, "O_O_bonds": 0}, "structure_from_the_learned_potentials": {"cell_angstrom": [10.5, 10.5, 29.0], "elements": "O Si O O O O Si O O O Si O O Si O O Si Si Si O O Si O O O Si Si O Si O O O Si O O Si Si O O Si O Si O Si O O O O Si Si O O Si O O Si O O Si O O O O O O O Si O O O Si O O O Hf O O O O O Hf O O Hf O O Hf O O O Hf O O O Hf O O O Hf O Hf O O O O O O O O O O O Hf O O Hf Hf Hf O O Hf O O Hf Hf Hf Hf Hf Hf Hf O O O Hf Hf Hf O O O O O O Hf O O O O O La O O O O O Sn O O La La La O Sn La O La", "tags": "010010001011001101110100101100110100100110001000000100100001011101101111112212221112112212212112212111222112122222112122222121222111111121111212111111111111111111111", "positions_angstrom": [[7.891, 5.193, 6.226], [9.318, 1.68, 10.281], [6.822, 0.282, 7.956], [1.609, 0.13, 7.907], [1.878, 1.579, 10.176], [0.536, 1.276, 5.785], [8.693, 3.921, 6.89], [8.406, 7.182, 7.928], [3.26, 10.418, 11.744], [0.491, 7.145, 7.82], [8.95, 4.553, 10.03], [7.786, 1.754, 9.782], [2.058, 3.404, 5.276], [9.74, 7.282, 8.866], [9.655, 6.036, 9.977], [6.782, 8.612, 9.853], [4.563, 2.6, 8.165], [2.024, 10.003, 12.787], [2.129, 5.553, 11.335], [7.525, 4.567, 10.795], [5.439, 8.671, 7.66], [9.975, 9.321, 11.256], [3.94, 5.146, 5.138], [1.858, 6.798, 5.547], [2.399, 6.204, 9.876], [4.308, 0.776, 5.836], [7.13, 5.225, 12.259], [1.301, 0.725, 13.547], [6.03, 9.64, 8.81], [7.02, 7.79, 5.753], [4.824, 8.46, 11.556], [3.539, 2.662, 12.245], [7.302, 1.797, 8.222], [9.825, 8.644, 9.766], [4.41, 7.724, 5.392], [0.564, 7.515, 6.224], [5.878, 7.533, 10.729], [9.622, 7.086, 5.596], [4.414, 2.258, 5.088], [2.841, 2.766, 10.793], [9.142, 3.784, 15.167], [1.221, 1.483, 8.709], [6.127, 2.892, 8.263], [3.434, 6.524, 5.874], [3.428, 5.576, 12.277], [3.928, 3.719, 7.21], [5.436, 10.142, 5.479], [4.317, 1.161, 7.428], [8.194, 6.815, 6.347], [3.628, 3.622, 5.622], [8.135, 2.38, 6.938], [2.53, 8.974, 13.912], [0.884, 2.815, 6.206], [3.536, 6.479, 7.484], [10.127, 1.368, 8.933], [1.424, 10.497, 6.285], [8.848, 4.271, 8.451], [2.868, 0.084, 5.548], [5.616, 8.594, 6.043], [9.671, 3.214, 10.792], [0.703, 9.109, 5.966], [6.654, 6.721, 11.849], [1.806, 3.996, 10.933], [4.975, 10.426, 9.794], [10.112, 3.799, 6.117], [4.004, 2.822, 9.661], [3.548, 6.966, 9.047], [1.507, 2.741, 7.722], [5.03, 6.629, 9.67], [9.466, 0.421, 11.306], [3.935, 9.462, 10.631], [3.238, 8.553, 9.466], [3.856, 5.949, 15.245], [7.591, 8.941, 19.03], [10.12, 0.614, 22.383], [8.372, 9.998, 22.096], [10.16, 8.428, 19.669], [6.62, 9.676, 23.908], [8.371, 7.274, 21.904], [8.368, 2.024, 21.897], [8.465, 2.561, 19.76], [8.407, 1.202, 18.241], [2.946, 0.46, 20.305], [4.869, 8.528, 23.485], [10.16, 5.829, 20.241], [6.025, 4.333, 13.043], [1.369, 8.53, 23.489], [1.368, 4.751, 22.099], [4.465, 2.722, 14.793], [4.869, 9.999, 22.093], [8.369, 3.275, 23.483], [1.917, 4.373, 14.555], [8.37, 4.749, 22.096], [1.009, 0.065, 18.374], [8.606, 7.069, 19.721], [3.12, 1.983, 23.852], [3.124, 7.234, 23.861], [5.508, 0.21, 14.386], [6.619, 5.863, 22.387], [4.414, 8.628, 19.431], [7.51, 8.265, 16.88], [2.388, 7.878, 16.622], [4.867, 4.75, 22.097], [6.616, 7.235, 23.856], [6.618, 1.983, 23.85], [2.939, 6.128, 20.135], [6.78, 2.386, 16.082], [4.866, 7.275, 21.901], [3.417, 0.058, 16.24], [4.867, 2.024, 21.896], [10.116, 1.982, 23.855], [1.369, 10.0, 22.096], [3.119, 0.614, 22.381], [1.366, 7.277, 21.906], [10.011, 0.822, 20.311], [9.507, 10.031, 18.661], [8.371, 8.527, 23.487], [4.92, 2.856, 19.741], [3.118, 9.676, 23.909], [1.366, 2.027, 21.899], [4.868, 3.275, 23.482], [10.121, 9.674, 23.912], [10.117, 7.232, 23.865], [1.342, 4.82, 19.5], [10.119, 5.865, 22.39], [1.391, 1.619, 19.746], [1.368, 3.277, 23.485], [6.621, 0.612, 22.381], [3.118, 5.865, 22.389], [3.83, 4.475, 13.901], [2.709, 3.218, 19.648], [6.792, 7.363, 15.342], [6.598, 0.733, 20.31], [1.822, 6.123, 15.899], [4.946, 6.544, 19.433], [5.748, 10.065, 18.987], [6.618, 4.423, 23.91], [1.364, 5.288, 17.624], [6.739, 6.267, 20.254], [4.982, 1.457, 18.296], [5.655, 7.066, 17.672], [10.118, 4.422, 23.912], [5.063, 1.197, 16.11], [3.117, 4.423, 23.912], [8.556, 5.411, 13.033], [6.08, 9.844, 16.97], [0.042, 3.217, 19.581], [9.174, 8.461, 12.378], [4.471, 8.411, 15.372], [1.024, 9.298, 11.684], [9.289, 9.275, 16.814], [8.324, 3.761, 18.047], [10.327, 1.457, 15.868], [8.31, 6.622, 17.799], [8.711, 2.423, 16.554], [0.241, 6.943, 14.932], [4.961, 4.604, 18.671], [5.54, 1.758, 12.906], [6.718, 5.032, 16.853], [0.25, 2.896, 13.965], [6.736, 3.378, 20.194], [9.901, 6.824, 13.198], [1.215, 9.981, 15.855], [0.845, 6.111, 12.108], [2.069, 8.666, 19.829]]}, "structure_after_r2SCAN": {"cell_angstrom": [10.5, 10.5, 29.0], "elements": "O Si O O O O Si O O O Si O O Si O O Si Si Si O O Si O O O Si Si O Si O O O Si O O Si Si O O Si O Si O Si O O O O Si Si O O Si O O Si O O Si O O O O O O O Si O O O Si O O O Hf O O O O O Hf O O Hf O O Hf O O O Hf O O O Hf O O O Hf O Hf O O O O O O O O O O O Hf O O Hf Hf Hf O O Hf O O Hf Hf Hf Hf Hf Hf Hf O O O Hf Hf Hf O O O O O O Hf O O O O O La O O O O O Sn O O La La La O Sn La O La", "tags": "010010001011001101110100101100110100100110001000000100100001011101101111112212221112112212212112212111222112122222112122222121222111111121111212111111111111111111111", "positions_angstrom": [[7.891, 5.193, 6.226], [9.318, 1.678, 10.257], [6.822, 0.282, 7.956], [1.609, 0.13, 7.907], [1.845, 1.655, 10.176], [0.536, 1.276, 5.785], [8.693, 3.921, 6.89], [8.406, 7.182, 7.928], [3.302, 10.512, 11.562], [0.491, 7.145, 7.82], [8.943, 4.57, 10.021], [7.774, 1.744, 9.786], [2.058, 3.404, 5.276], [9.74, 7.282, 8.866], [9.667, 6.038, 9.962], [6.767, 8.596, 9.835], [4.563, 2.6, 8.165], [2.074, 10.048, 12.545], [2.052, 5.64, 11.348], [7.409, 4.558, 10.579], [5.439, 8.671, 7.66], [10.004, 9.32, 11.197], [3.94, 5.146, 5.138], [1.858, 6.798, 5.547], [2.312, 6.292, 9.87], [4.308, 0.776, 5.836], [7.192, 5.211, 12.077], [1.365, 0.792, 13.247], [6.03, 9.64, 8.81], [7.02, 7.79, 5.753], [4.801, 8.454, 11.504], [3.573, 2.749, 12.189], [7.302, 1.797, 8.222], [9.776, 8.667, 9.71], [4.41, 7.724, 5.392], [0.564, 7.515, 6.224], [5.856, 7.513, 10.692], [9.622, 7.086, 5.596], [4.414, 2.258, 5.088], [2.822, 2.844, 10.766], [9.248, 3.857, 14.861], [1.221, 1.483, 8.709], [6.127, 2.892, 8.263], [3.434, 6.524, 5.874], [3.46, 5.607, 12.132], [3.928, 3.719, 7.21], [5.436, 10.142, 5.479], [4.317, 1.161, 7.428], [8.194, 6.815, 6.347], [3.628, 3.622, 5.622], [8.135, 2.38, 6.938], [2.621, 9.019, 13.654], [0.884, 2.815, 6.206], [3.536, 6.479, 7.484], [10.119, 1.386, 8.901], [1.424, 10.497, 6.285], [8.848, 4.271, 8.451], [2.868, 0.084, 5.548], [5.616, 8.594, 6.043], [9.632, 3.212, 10.791], [0.703, 9.109, 5.966], [6.677, 6.728, 11.801], [1.758, 4.054, 10.932], [5.021, 10.465, 9.776], [10.112, 3.799, 6.117], [3.995, 2.848, 9.648], [3.517, 6.967, 9.044], [1.507, 2.741, 7.722], [4.994, 6.595, 9.661], [9.477, 0.419, 11.263], [3.966, 9.476, 10.551], [3.288, 8.582, 9.374], [4.019, 6.085, 14.89], [8.005, 8.809, 18.484], [10.572, 0.516, 21.818], [8.825, 9.9, 21.531], [10.583, 8.3, 19.127], [7.073, 9.578, 23.342], [8.823, 7.176, 21.339], [8.82, 1.927, 21.331], [8.826, 2.452, 19.258], [8.714, 1.068, 17.734], [3.4, 0.356, 19.706], [5.322, 8.431, 22.92], [10.576, 5.698, 19.708], [6.14, 4.364, 12.967], [1.821, 8.432, 22.923], [1.821, 4.654, 21.533], [4.694, 2.755, 14.634], [5.321, 9.901, 21.528], [8.821, 3.178, 22.917], [2.082, 4.398, 14.388], [8.822, 4.652, 21.531], [1.347, -0.019, 17.88], [9.064, 6.931, 19.186], [3.573, 1.885, 23.287], [3.576, 7.137, 23.296], [5.503, 0.148, 13.899], [7.072, 5.765, 21.822], [4.946, 8.496, 18.738], [8.0, 8.175, 16.347], [2.663, 7.901, 16.545], [5.32, 4.653, 21.532], [7.068, 7.137, 23.29], [7.071, 1.886, 23.285], [3.458, 6.003, 19.543], [7.213, 1.918, 15.208], [5.318, 7.178, 21.336], [3.754, -0.027, 15.969], [5.32, 1.927, 21.331], [10.568, 1.884, 23.29], [1.821, 9.902, 21.53], [3.571, 0.516, 21.816], [1.818, 7.18, 21.341], [10.412, 0.754, 19.772], [9.842, 9.938, 18.294], [8.823, 8.43, 22.922], [5.335, 2.863, 19.198], [3.57, 9.578, 23.343], [1.818, 1.929, 21.333], [5.32, 3.178, 22.917], [10.573, 9.577, 23.346], [10.569, 7.135, 23.299], [1.77, 4.699, 19.054], [10.571, 5.768, 21.825], [1.827, 1.52, 19.208], [1.82, 3.18, 22.919], [7.074, 0.515, 21.815], [3.57, 5.768, 21.824], [3.961, 4.471, 13.708], [3.141, 3.114, 19.097], [8.068, 7.106, 14.635], [7.159, 0.609, 19.757], [2.037, 6.204, 15.6], [5.441, 6.423, 18.711], [6.229, 9.998, 18.432], [7.071, 4.326, 23.345], [1.668, 5.221, 17.219], [7.159, 6.179, 19.644], [5.512, 1.429, 17.787], [6.202, 6.949, 16.863], [10.571, 4.325, 23.347], [5.348, 1.177, 15.7], [3.57, 4.326, 23.347], [8.737, 5.244, 12.596], [6.481, 9.702, 16.404], [0.449, 3.109, 19.035], [9.259, 8.509, 12.36], [4.612, 8.507, 15.045], [1.089, 9.327, 11.455], [9.656, 9.319, 16.36], [8.544, 3.594, 17.517], [10.684, 1.584, 15.46], [8.825, 6.54, 17.258], [8.956, 2.231, 16.075], [0.453, 7.098, 14.819], [5.423, 4.504, 18.045], [5.704, 1.75, 12.559], [7.4, 4.971, 16.032], [0.426, 3.04, 13.581], [7.136, 3.296, 19.754], [9.721, 6.836, 13.333], [1.381, 10.034, 15.496], [0.803, 6.162, 12.195], [2.551, 8.52, 19.034]]}, "run_times": ["melt and quench of 2 cells with the learned potential PET-MAD, 64 runs (165 atoms): 2,073 to 5,273 s each on 4 vCPUs (AMD EPYC, Intel Xeon).", "r²SCAN relaxation, 128 runs (165 atoms): 131 to 2,076 s each on 16 vCPUs (AMD EPYC, Intel Xeon).", "HSE06 single point, 4 runs (165 atoms): 405 to 463 s each on 16 vCPUs (AMD EPYC)."]}